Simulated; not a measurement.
{"formula": "Cu2In2TeS3", "space_group": "C2", "property": "spontaneous polarisation and its reversal", "method": {"name": "r²SCAN, with a search for a non-polar structure from which the Berry phase could be followed, at 0 K", "program": "The DFT code, with our own scripts for that search", "known_error": "The error of these figures isn't known, since our tests against measurement counted no such run."}, "notes": ["Of six far references that were found, DFT was given only the two that a learned potential, PET-OMat, chose after relaxing each itself. No value here is the potential's.", "References were sought only in the crystal's primitive cell. An antipolar order that needs a larger cell wasn't tried, and could lie far lower, even below the crystal.", "The search can miss a real ferroelectric, as in our tests it did NaNO₂, which reverses by turning its groups.", "The values leave out spin–orbit coupling.", "The remaining notes are on the crystal's structure and ground state.", "r²SCAN puts Cu's and Ag's filled d levels too high, so such a compound's gap is typically 0.6 to 1.1 eV too narrow, and can close."], "caution": "Some of these results are doubtful; see the notes after them.", "values": {"spontaneous_polarisation_μC_per_cm2": null, "switching_barrier_upper_bound_meV_per_atom": null, "polar_well_depth_upper_bound_meV_per_atom": null, "ideal_switching_field_upper_bound_MV_per_cm": null}, "structure": {"cell": {"a": 12.778, "b": 5.715, "c": 5.678, "beta": 116.22}, "sites": [["Cu", "4c", 0.1382, 0, 0.415], ["In", "4c", 0.1297, 0.4597, 0.8648], ["Te", "2a", 0, 0.7695, 0], ["S", "2b", 0, 0.1974, 0.5], ["S", "4c", 0.2498, 0.7282, 0.7255]], "relaxed_in": "r²SCAN", "starting_structure": "a calculated one from the Open Quantum Materials Database"}, "ground_state": {"method": "r²SCAN", "program": "dft", "energy_above_hull_meV_per_atom": 29, "magnetic_order": "none"}, "notes_on_the_results": {"notes": ["This run failed a check, so its figures are only in these notes, as calculated, and aren't given as values. The non-polar structure that was found is so distant that, without a firm path to it, it says little of the polar well.", "No polarisation or barrier is given. The reference is a non-polar structure halfway to the reversed crystal, but it has no gap, or one under 0.15 eV, in r²SCAN (whose gaps are usually too narrow). Each atom is taken straight to a nearby place of its kind in the reversed copy, so routes on which a group turns far, and most on which layers slide, aren't tried.", "Relaxed with its symmetry held, the reference has space group P-1, and came out 281 meV per atom above the crystal.", "With its own axes and origin, it has a = 5.061 Å, b = 6.03 Å, c = 6.663 Å, alpha = 65.46°, beta = 79.31° and gamma = 87.72°, with Cu at 2i (0.3847, 0.7409, 0.8714), In at 2i (0.2189, 0.6869, 0.4349), Te at 1a (0, 0, 0), S at 1f (0.5, 0, 0.5) and S at 2i (0.3666, 0.3679, 0.8473).", "Another reference, in space group C222, lies 321 meV per atom above the crystal. It gives no polarisation, since it has no gap, or one under 0.15 eV, in r²SCAN (whose gaps are usually too narrow).", "The search found only far references, which take a large shear, or a shift of over 1.2 Å for some atom or 0.56 Å as a root mean square. A real crystal may well not switch by so long a route."]}, "run_times": {"this_property": ["The learned potential PET-OMat, screening of polarisation-switching paths (8 atoms, 6 paths): 21 s on 4 vCPUs (AMD EPYC).", "r²SCAN relaxation (8 atoms, 120 k-points, 9 steps): 59 s on 4 vCPUs (Intel Xeon).", "r²SCAN relaxation, 3 runs (8 atoms): from 8 s (200 k-points, 4 steps) to 37 s (210 k-points, 6 steps) on 16 vCPUs (Intel Xeon), summing to 81 s.", "r²SCAN single point (8 atoms, 480 k-points): 15 s on 4 vCPUs (AMD EPYC).", "r²SCAN single point (8 atoms, 490 k-points): 28 s on 16 vCPUs (Intel Xeon).", "Together these used 35 vCPU-minutes."]}}